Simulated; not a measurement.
{"formula": "Sc4NiZn2Ga", "space_group": "R-3m", "property": "Bader charges", "method": {"name": "r²SCAN, with Bader's analysis of the density", "program": "our DFT code", "known_error": "In our tests on over 100 crystals, our DFT code's and VASP's mean charges of an element differed by 0.01 e in the median, and by about 0.3 e at most, in perchlorates, where our DFT code's match a calculation with all the electrons."}, "notes": ["A Bader charge is not an oxidation state: in a salt it's usually smaller, and in an alloy it also counts how the atoms share the space.", "Our own script averages the atoms' charges, and gives any maximum of the density on a bond between two like atoms of a non-metal or metalloid to those atoms.", "Electrons between the atoms, as in an electride, count as an atom's unless the density has a maximum there."], "structure": {"cell": {"a": 4.655, "c": 22.678}, "sites": [["Sc", "6c", 0, 0, 0.1206], ["Sc", "6c", 0, 0, 0.3715], ["Ni", "3a", 0, 0, 0], ["Zn", "6c", 0, 0, 0.2488], ["Ga", "3b", 0, 0, 0.5]], "relaxed_in": "r²SCAN", "starting_structure": "a calculated one from the Alexandria database"}, "values": {"mean_charges_e": {"Sc": 1.45, "Ni": -1.82, "Zn": -1.23, "Ga": -1.54}, "mean_basin_volumes_Å3": {"Sc": 11.8, "Ni": 24.0, "Zn": 22.4, "Ga": 25.8}}, "ground_state": {"method": "r²SCAN", "program": "our DFT code", "energy_above_hull_meV_per_atom": 20, "magnetic_order": "none"}, "run_times": {"this_property": ["Our DFT code, r²SCAN single point with Bader charges (8 atoms, 784 k-points): 28 s on 4 vCPUs (AMD EPYC)."]}}